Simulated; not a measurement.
{"formula": "Sr7Bi3N2", "space_group": "Cmmm", "property": "orbital make-up of the electronic states", "method": {"name": "r²SCAN+rVV10, with Löwdin's projections of the states", "program": "our DFT code", "known_error": "In our tests on 61 crystals, our DFT code and VASP agreed within 0.05 eV on a centre and 1 point on a share nine times in ten, but another choice of orbitals often changes a share by 10 to 60% of itself, and typically moves a centre by 0.1 eV, or by 0.3 for an early metal's d and 0.7 for a metal's p."}, "notes": ["Our DFT code projects the states on free atoms' orbitals, made orthogonal by Löwdin's method, and our own script averages over energy, so counts and shares are approximate.", "A shell's centre is the mean energy of the middle 80% of its filled states, over all its element's atoms, and its marks are the means around their 10% and 90% points. Its count includes its share of the bonds, so a formally empty shell has one too.", "What a shell has below the lowest energy that is counted, as in the 2s bands of N, O and F, is left out, so its count can be short.", "Energies are from the Fermi level, and states are counted down to −12 eV, or −17 for Bi 6s. A shell may have gaps between its marks, so its centre is a mean and needn't be a level. Weight in a distant band can pull a mark far out, and the centre too.", "Densities of states are of both spins, and are converged to about 5%, except beside narrow peaks and in dips. Those at the Fermi level are averaged over about 0.1 eV, so beside a steep edge they take in its tail.", "The rest of the states lies in shells that aren't named, such as most elements' outer s, or in no orbital, as between the atoms. Most metals' empty p shells aren't projected on, so their neighbours' counts and shares take in part of that weight.", "The empty d shell of Sr is projected on for the shares, and not for the counts.", "The d shell of Sr is wide enough to take in part of the neighbours' states, so its weight at the Fermi level can be too high.", "These states are calculated without spin–orbit coupling, which would split Bi 6p."], "values": {"filled_shells": {"Bi 6s": {"electrons_per_atom": 1.8, "centre_eV": -9.9, "lower_mark_eV": -10.1, "upper_mark_eV": -9.6}, "Bi 6p": {"electrons_per_atom": 4.7, "centre_eV": -1.34, "lower_mark_eV": -2.4, "upper_mark_eV": -0.3}, "N 2p": {"electrons_per_atom": 4.8, "centre_eV": -1.09, "lower_mark_eV": -2.1, "upper_mark_eV": -0.4}}, "states_at_the_fermi_level_per_eV_per_atom": 0.5, "mean_states_per_eV_per_atom_in_ranges_from_the_fermi_level": {"−1.5 to 0 eV": 1.07, "−0.3 to 0 eV": 0.63, "0 to 0.3 eV": 0.26, "0 to 1.5 eV": 0.068}, "shares_at_the_fermi_level_percent": {"Bi 6p": 57, "Sr 4d": 23, "N 2p": 14, "Bi 6s": 2, "the rest": 4}, "states_at_the_fermi_level_per_eV_per_atom_of_its_element": {"Sr 4d": 0.2, "Bi 6s": 0.045, "Bi 6p": 1.14, "N 2p": 0.42}}, "structure": {"cell": {"a": 5.23, "b": 26.62, "c": 5.092}, "sites": [["Sr", "2a", 0, 0, 0], ["Sr", "4i", 0, 0.1958, 0], ["Sr", "4i", 0, 0.4014, 0], ["Sr", "4j", 0, 0.0974, 0.5], ["Bi", "2c", 0.5, 0, 0.5], ["Bi", "4j", 0, 0.3113, 0.5], ["N", "4i", 0, 0.0992, 0]], "relaxed_in": "r²SCAN+rVV10", "starting_structure": "a calculated one from the Alexandria database"}, "ground_state": {"method": "r²SCAN+rVV10", "program": "our DFT code", "energy_above_hull_meV_per_atom": 67, "magnetic_order": "none"}, "notes_on_the_results": {"notes": ["Within 1.5 eV of the Fermi level the density of states, per eV and atom and averaged over about 0.1 eV, is highest (1.91) at −1.25 eV. It stays above half of that from −1.48 to −0.73 eV. Unaveraged, it is under 0.002, as in a gap or a very light band, from about +0.48 to +1.03 eV.", "The remaining notes are on the crystal's structure and ground state.", "Spin–orbit coupling takes the ground state's density of states at the Fermi level from 0.50 to 0.40 per eV per atom."]}, "run_times": {"this_property": ["Our DFT code, r²SCAN+rVV10 single point with density of states, 2 runs (12 atoms, 7×7×7 k-mesh, 13×13×13 k-mesh for the density of states): 75 to 86 s each on 16 vCPUs (AMD EPYC).", "Of these, the runs added for the analysis of the shells (methods run: r²SCAN+rVV10) used 23 vCPU-minutes.", "Of these, the runs added for the analysis of the Fermi level (methods run: r²SCAN+rVV10) used 20 vCPU-minutes.", "A calculation may also rest on runs that weren't added for it."]}}